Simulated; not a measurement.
{"material": "amorphous Al₀.₈La₀.₂O₁.₅ on 4H-SiC", "family": "amorphous insulators on GaN and silicon carbide", "design": {"channel": "4H-SiC", "host": "Al", "guest": "La", "share": 0.2, "nitrogen": 0}, "what": "one cell of amorphous Al₀.₈La₀.₂O₁.₅", "formula": "Al37La9O69", "method": "Quenched from the melt with the learned potential PET-MAD, which also gave the vibrations, and relaxed with its cell in r²SCAN (our DFT code). The gap with vibrations is from one snapshot, so its difference from the gap at rest is noisy. A gap is at Γ. It passes over one filled level for every 20 anions, and up to as many empty ones that are spread over fewer than ten atoms. Our DFT code is version 0.2.0, and VASP is version 6.6.1, in our patched build r10. PET-MAD gives forces in two ways, as the gradient of its energy and by a quicker direct prediction, which needn't agree with it. This cell was quenched with the gradient, and the glasses in the method's own check against measurements with the direct forces. The optical permittivity is from r²SCAN in VASP.", "check_against_measurements": {"summary": "Barriers for holes were compared with 18 photoemission values from three groups, mostly of simple oxides on GaN. A change of insulator within one group's values was 0.63 eV off, against 1.03 eV for predicting no change, but among the metal oxides alone it was hardly better than predicting no change. Barriers for electrons failed the same check (1.6 eV off, no better than no change), and oxynitrides, the interface's own dipole and the other properties are unchecked.", "properties": {"barrier for holes": {"bar": "missed, with an error in a change of 0.63 eV, where 0.5 was allowed and predicting no change gives 1.03", "least_change_taken_as_resolved": "0.65 eV"}}, "failed": {"barrier for electrons": "an error in a change of 1.63 eV, against a bar of 0.50 and 1.60 for predicting no change"}}, "known_limit": "Against 12 measured cases on GaN and SiC, ten of this method's conduction edges were within about 0.8 eV, as often high as low. MgO's was about 3 eV too low, and that of an oxide of Al and Ti 1.5 eV too high. So a change in the barrier for electrons between insulators was no better than predicting none.", "caveats": ["By our own rule, a cell is partly crystallised if its cations' strongest Bragg peak is over half a perfect crystal's. Glassy ones have 0.15 to 0.4 of it, and some lie between.", "The hybrid's gaps of these glasses can miss those of real films by about 2 eV either way. Silica's is 9.9 eV against a measured 8.9 (Afanas'ev and Stesmans, 2000), and MgO's barriers on GaN are 2.3 eV for holes and 0.1 for electrons, against a measured 1.2 and 2.8 (Supardan and colleagues, 2019)."], "quench_ps": 13.8, "partly_crystallised": false, "density_g_cm3": 3.673, "optical_permittivity_zz": 2.879, "gap_ev": {"r2scan": 4.295, "hse06": 5.345, "dielectric_dependent_pbe0": 7.014, "dielectric_dependent_pbe0_with_vibrations": 6.708}, "cations": {"Al": {"anions_around": 4.243, "median_bond_angstrom": 1.774}, "La": {"anions_around": 6.556, "median_bond_angstrom": 2.484}}, "largest_force_left_ev_angstrom": 0.06, "structure_from_learned_potential": {"lattice_angstrom": [[11.478, 0.0, 0.0], [0.0, 11.478, 0.0], [0.0, 0.0, 11.478]], "sites_fractional": [["Al", 0.98, 0.4794, 0.5604], ["O", 0.1216, 0.9374, 0.9445], ["O", 0.6723, 0.6776, 0.6481], ["O", 0.4476, 0.1986, 0.9738], ["O", 0.2922, 0.5586, 0.7392], ["O", 0.5259, 0.9351, 0.0738], ["Al", 0.6184, 0.7018, 0.3157], ["Al", 0.038, 0.752, 0.5819], ["O", 0.3611, 0.8155, 0.7383], ["Al", 0.5054, 0.534, 0.4475], ["O", 0.3757, 0.3536, 0.7902], ["O", 0.0523, 0.73, 0.4266], ["Al", 0.9928, 0.2828, 0.777], ["La", 0.3928, 0.5261, 0.9413], ["La", 0.3028, 0.7916, 0.4143], ["O", 0.7089, 0.4366, 0.7302], ["O", 0.2571, 0.3511, 0.0032], ["La", 0.4833, 0.2562, 0.4493], ["O", 0.6997, 0.1548, 0.736], ["O", 0.6527, 0.9664, 0.5623], ["Al", 0.7155, 0.2972, 0.7886], ["Al", 0.7803, 0.0681, 0.06], ["O", 0.6435, 0.1146, 0.0061], ["O", 0.0712, 0.8541, 0.1721], ["Al", 0.749, 0.436, 0.4052], ["Al", 0.3259, 0.261, 0.8973], ["O", 0.1992, 0.7468, 0.5899], ["O", 0.9764, 0.3628, 0.6519], ["O", 0.15, 0.711, 0.8483], ["O", 0.0822, 0.4577, 0.446], ["O", 0.5505, 0.5679, 0.8099], ["O", 0.2401, 0.1444, 0.8548], ["O", 0.3017, 0.8553, 0.1729], ["O", 0.0552, 0.8811, 0.698], ["Al", 0.6667, 0.4982, 0.8869], ["Al", 0.7152, 0.6749, 0.043], ["O", 0.2778, 0.3453, 0.5454], ["O", 0.8547, 0.3361, 0.3235], ["O", 0.5204, 0.0016, 0.807], ["Al", 0.2157, 0.0493, 0.9704], ["Al", 0.1109, 0.3919, 0.0112], ["O", 0.8564, 0.5275, 0.4861], ["Al", 0.5835, 0.2538, 0.0245], ["O", 0.4761, 0.1343, 0.6171], ["O", 0.8726, 0.0292, 0.6442], ["O", 0.8381, 0.0153, 0.9234], ["Al", 0.3207, 0.4875, 0.265], ["Al", 0.8052, 0.865, 0.888], ["O", 0.06, 0.3757, 0.8716], ["O", 0.9307, 0.7825, 0.8806], ["Al", 0.5928, 0.0619, 0.6827], ["Al", 0.1831, 0.9528, 0.2011], ["Al", 0.1795, 0.3383, 0.4292], ["Al", 0.5014, 0.0464, 0.9584], ["O", 0.1915, 0.9727, 0.3497], ["Al", 0.395, 0.859, 0.0518], ["O", 0.843, 0.1782, 0.1438], ["O", 0.7333, 0.8901, 0.757], ["Al", 0.3381, 0.4316, 0.6642], ["Al", 0.8979, 0.314, 0.1787], ["Al", 0.7878, 0.9028, 0.6176], ["O", 0.8734, 0.7842, 0.5693], ["Al", 0.0661, 0.8403, 0.8473], ["O", 0.2446, 0.3492, 0.2813], ["O", 0.0481, 0.5354, 0.0275], ["O", 0.8527, 0.2574, 0.8393], ["O", 0.5784, 0.8696, 0.3228], ["O", 0.3097, 0.5481, 0.1267], ["O", 0.6302, 0.7334, 0.1655], ["O", 0.6185, 0.541, 0.0383], ["O", 0.4143, 0.9297, 0.5051], ["O", 0.6775, 0.5253, 0.2888], ["O", 0.1147, 0.2058, 0.3626], ["O", 0.8493, 0.688, 0.1184], ["O", 0.7595, 0.962, 0.1709], ["O", 0.7876, 0.5855, 0.9142], ["Al", 0.6741, 0.454, 0.1556], ["O", 0.0089, 0.1296, 0.7729], ["La", 0.3244, 0.0068, 0.6787], ["Al", 0.6087, 0.533, 0.6588], ["La", 0.9111, 0.8168, 0.2893], ["O", 0.605, 0.3204, 0.1556], ["O", 0.8334, 0.4398, 0.1174], ["La", 0.174, 0.701, 0.0836], ["La", 0.967, 0.5718, 0.8316], ["O", 0.0504, 0.3125, 0.1343], ["O", 0.4678, 0.4835, 0.5927], ["O", 0.6734, 0.3037, 0.4485], ["O", 0.6505, 0.5277, 0.5016], ["O", 0.4864, 0.6724, 0.3924], ["O", 0.2451, 0.5977, 0.3442], ["O", 0.0214, 0.5999, 0.2403], ["O", 0.7477, 0.7283, 0.3914], ["Al", 0.9291, 0.562, 0.1281], ["Al", 0.0249, 0.0274, 0.6613], ["O", 0.3871, 0.728, 0.9774], ["O", 0.9438, 0.0175, 0.3842], ["La", 0.7729, 0.1448, 0.353], ["O", 0.6356, 0.3448, 0.9124], ["Al", 0.8459, 0.1036, 0.7904], ["O", 0.6883, 0.7987, 0.9571], ["Al", 0.087, 0.061, 0.4171], ["Al", 0.6259, 0.8873, 0.1769], ["Al", 0.1608, 0.2338, 0.2124], ["Al", 0.7701, 0.6582, 0.5254], ["O", 0.1318, 0.0637, 0.5634], ["O", 0.0134, 0.608, 0.6396], ["O", 0.1897, 0.0979, 0.1293], ["O", 0.3528, 0.9819, 0.9687], ["Al", 0.0952, 0.5935, 0.3697], ["La", 0.5543, 0.7816, 0.7923], ["O", 0.5732, 0.0974, 0.3714], ["Al", 0.5487, 0.963, 0.4401], ["Al", 0.2538, 0.7053, 0.7278], ["O", 0.4413, 0.441, 0.3479]]}, "structure_after_r2scan": {"lattice_angstrom": [[11.625, 0.167, 0.019], [0.167, 11.443, -0.135], [0.019, -0.135, 11.397]], "sites_fractional": [["Al", 0.9789, 0.477, 0.5595], ["O", 0.1229, 0.9421, 0.9434], ["O", 0.6715, 0.6787, 0.6497], ["O", 0.4474, 0.2022, 0.9738], ["O", 0.2996, 0.5616, 0.7416], ["O", 0.5228, 0.9356, 0.076], ["Al", 0.6185, 0.7038, 0.3163], ["Al", 0.0376, 0.7491, 0.5856], ["O", 0.3609, 0.8182, 0.7345], ["Al", 0.5079, 0.5337, 0.4432], ["O", 0.3765, 0.3518, 0.7883], ["O", 0.0512, 0.7336, 0.429], ["Al", 0.9885, 0.2796, 0.774], ["La", 0.3993, 0.5257, 0.9393], ["La", 0.3013, 0.7923, 0.4169], ["O", 0.7077, 0.4344, 0.7256], ["O", 0.2535, 0.3519, 0.0012], ["La", 0.4879, 0.2583, 0.4563], ["O", 0.6969, 0.151, 0.7368], ["O", 0.6486, 0.9621, 0.5649], ["Al", 0.712, 0.2958, 0.7829], ["Al", 0.7768, 0.0674, 0.0613], ["O", 0.6403, 0.1126, 0.0072], ["O", 0.072, 0.8508, 0.1734], ["Al", 0.7494, 0.4361, 0.4052], ["Al", 0.3257, 0.2618, 0.8954], ["O", 0.1981, 0.7402, 0.5907], ["O", 0.9791, 0.3586, 0.6476], ["O", 0.152, 0.7128, 0.8503], ["O", 0.084, 0.4602, 0.4464], ["O", 0.5526, 0.5699, 0.8083], ["O", 0.2415, 0.1455, 0.8537], ["O", 0.2989, 0.8534, 0.1691], ["O", 0.0511, 0.8765, 0.6988], ["Al", 0.6691, 0.4985, 0.8837], ["Al", 0.7197, 0.6752, 0.041], ["O", 0.2812, 0.3476, 0.5447], ["O", 0.8538, 0.3354, 0.3231], ["O", 0.5177, 0.0019, 0.8093], ["Al", 0.2153, 0.0521, 0.9695], ["Al", 0.1081, 0.3878, 0.0107], ["O", 0.8549, 0.5259, 0.4878], ["Al", 0.5831, 0.2555, 0.0203], ["O", 0.4758, 0.1343, 0.6208], ["O", 0.8698, 0.0248, 0.6446], ["O", 0.8378, 0.0156, 0.9241], ["Al", 0.3218, 0.4852, 0.2631], ["Al", 0.8043, 0.8652, 0.8886], ["O", 0.0518, 0.371, 0.8731], ["O", 0.9322, 0.7842, 0.8834], ["Al", 0.5908, 0.0593, 0.6868], ["Al", 0.1799, 0.9516, 0.199], ["Al", 0.1824, 0.3401, 0.4297], ["Al", 0.4989, 0.0477, 0.9624], ["O", 0.1906, 0.9721, 0.3485], ["Al", 0.3945, 0.8604, 0.051], ["O", 0.8431, 0.1768, 0.142], ["O", 0.7308, 0.8916, 0.7593], ["Al", 0.3429, 0.4331, 0.6634], ["Al", 0.8983, 0.3115, 0.1776], ["Al", 0.7844, 0.9006, 0.6191], ["O", 0.8719, 0.7805, 0.5719], ["Al", 0.0645, 0.8421, 0.8502], ["O", 0.2435, 0.3503, 0.2799], ["O", 0.0503, 0.5342, 0.0306], ["O", 0.8486, 0.2584, 0.8333], ["O", 0.5753, 0.8699, 0.3218], ["O", 0.3167, 0.5476, 0.1255], ["O", 0.6344, 0.733, 0.1653], ["O", 0.6246, 0.5431, 0.0362], ["O", 0.4123, 0.9331, 0.5025], ["O", 0.6779, 0.5263, 0.2889], ["O", 0.1191, 0.2073, 0.3654], ["O", 0.8518, 0.6874, 0.117], ["O", 0.7551, 0.9639, 0.1731], ["O", 0.788, 0.5851, 0.9089], ["Al", 0.678, 0.4555, 0.153], ["O", 0.0058, 0.1254, 0.7736], ["La", 0.3244, 0.0124, 0.6805], ["Al", 0.6096, 0.5342, 0.6562], ["La", 0.9112, 0.8143, 0.2905], ["O", 0.6102, 0.324, 0.1509], ["O", 0.8365, 0.4396, 0.1168], ["La", 0.1774, 0.6977, 0.0843], ["La", 0.9695, 0.5732, 0.834], ["O", 0.0493, 0.3106, 0.1348], ["O", 0.4711, 0.4813, 0.59], ["O", 0.6756, 0.3062, 0.4505], ["O", 0.65, 0.5301, 0.5], ["O", 0.4868, 0.6736, 0.3918], ["O", 0.2429, 0.5991, 0.3402], ["O", 0.0163, 0.5996, 0.2463], ["O", 0.7457, 0.7309, 0.3933], ["Al", 0.9309, 0.5599, 0.1308], ["Al", 0.021, 0.0222, 0.6595], ["O", 0.3933, 0.729, 0.9721], ["O", 0.9457, 0.0225, 0.3844], ["La", 0.7742, 0.1454, 0.3523], ["O", 0.6316, 0.346, 0.9077], ["Al", 0.8445, 0.1025, 0.7912], ["O", 0.6912, 0.8016, 0.96], ["Al", 0.0872, 0.0633, 0.4179], ["Al", 0.6254, 0.8874, 0.1763], ["Al", 0.1604, 0.2344, 0.2138], ["Al", 0.7696, 0.6594, 0.5261], ["O", 0.1291, 0.059, 0.5655], ["O", 0.013, 0.6056, 0.6407], ["O", 0.188, 0.0973, 0.13], ["O", 0.3526, 0.9851, 0.9706], ["Al", 0.0963, 0.5952, 0.3716], ["La", 0.5538, 0.7834, 0.7953], ["O", 0.5763, 0.0973, 0.3762], ["Al", 0.5471, 0.9639, 0.442], ["Al", 0.2567, 0.7081, 0.7293], ["O", 0.4412, 0.4394, 0.346]]}, "run_times": ["r²SCAN and HSE06 on the channel's crystal in our DFT code (8 atoms): 8 s on 16 vCPUs (Intel Xeon).", "melt and quench of the insulator on the channel with PET-MAD, 10 runs (290 atoms): 1,241 to 2,202 s each on 16 vCPUs (AMD EPYC).", "r²SCAN relaxation of the stack in our DFT code, 10 runs (386 atoms): 205 to 325 s each on 16 vCPUs (AMD EPYC, Intel Xeon).", "melt, quench and vibrations of the glass with PET-MAD, on its energy's gradient, 6 runs (115 atoms): 4,424 to 4,764 s each on 4 vCPUs (AMD EPYC).", "r²SCAN relaxation of the glass in our DFT code, 6 runs (115 atoms): 152 to 346 s each on 16 vCPUs (Intel Xeon).", "levels of the glass in our DFT code, once with HSE06 and twice with dielectric-dependent PBE0, 6 runs (115 atoms): 181 to 581 s each on 16 vCPUs (AMD EPYC, Intel Xeon)."]}